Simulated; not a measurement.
{"formula": "CaB2S3O13", "space_group": "P2_1/m", "property": "Seebeck coefficient against doping and temperature", "of": {"carriers": "electrons"}, "method": {"name": "Boltzmann equation at a constant relaxation time, on r²SCAN's bands with spin–orbit coupling", "program": "The DFT code and BoltzTraP2 26.3.1", "known_error": "In our only tests with gaps over 1 eV in r²SCAN, on three oxides and TiCoSb, whose gaps reach 2.2 eV, it fell short of all 14 measured coefficients, typically by a third. Our checks add no k-points between the lines that a note describes, so a value can occasionally be off by several times what they show, above all where many bands cross near an edge, as in a supercell."}, "notes": ["Each mass is that of one parabolic band with as many electrons and the same conductivity or Seebeck coefficient. The Seebeck mass is null where no such band was found.", "The values without an axis are for grains of all orientations side by side. In so low a symmetry the axes are the conductivity's principal ones, which are found anew at each doping and temperature.", "While one sign of carrier conducts, the coefficient depends on how the relaxation time changes with energy, and not on its length. The second set of values has scattering in proportion to the density of states, which in doped crystals missed measurements by more, nearly always falling short, and sometimes had the wrong sign.", "The highest power factor is sought among the dopings of 10¹⁷ to 10²¹ per cm³ that give the coefficient the carriers' own sign, and leave the Fermi level within 0.5 eV of the gap.", "Doping only moves the Fermi level in the static crystal's bands, which is crude at 10²¹ per cm³. Phonon drag and polarons are left out, and whether the crystal can be so doped or so heated isn't calculated.", "The remaining notes are on the crystal's structure and ground state.", "The gap in r²SCAN is typically 20 to 30% too narrow, by our tests."], "structure": {"cell": {"a": 4.422, "b": 11.811, "c": 8.576, "beta": 106.45}, "sites": [["Ca", "2e", 0.2092, 0.25, 0.0853], ["B", "4f", 0.1314, 0.1449, 0.6682], ["S", "2e", 0.7895, 0.25, 0.399], ["S", "4f", 0.2931, 0.556, 0.1908], ["O", "2e", 0.1374, 0.25, 0.7479], ["O", "2e", 0.46, 0.25, 0.3888], ["O", "2e", 0.8328, 0.25, 0.2377], ["O", "4f", -0.0042, 0.0526, 0.7457], ["O", "4f", 0.0461, 0.6475, 0.5075], ["O", "4f", 0.2428, 0.6335, 0.0559], ["O", "4f", 0.3585, 0.0587, 0.1558], ["O", "4f", 0.4485, 0.1011, 0.6648]], "relaxed_in": "r²SCAN", "starting_structure": "a guess, made by putting other elements into another crystal's structure, and relaxing or resizing it with learned potentials"}, "values": {"net_doping_per_cm3": [1e+18, 1e+19, 1e+20, 1e+21], "seebeck_coefficient_microvolt_per_K": {"300 K": [-433, -240, -83, -1], "600 K": [-523, -326, -145, -41], "900 K": [-594, -397, -210, -85]}, "seebeck_coefficient_with_scattering_by_density_of_states_microvolt_per_K": {"300 K": [-386, -196, -51, 97], "600 K": [-471, -275, -95, 58], "900 K": [-534, -337, -148, 16]}, "seebeck_coefficient_by_axis_microvolt_per_K": {"best conducting": {"300 K": [-435, -242, -87, 5], "600 K": [-527, -330, -149, -40], "900 K": [-598, -400, -214, -87]}, "second": {"300 K": [-433, -240, -82, -15], "600 K": [-522, -326, -145, -47], "900 K": [-595, -398, -212, -86]}, "third": {"300 K": [-429, -236, -78, null], "600 K": [-516, -320, -139, null], "900 K": [-587, -390, -203, null]}}, "conductivity_over_relaxation_time_1e18_per_ohm_m_s": {"300 K": [0.044, 0.44, 4.1, 13], "600 K": [0.039, 0.39, 3.5, 12], "900 K": [0.026, 0.26, 2.3, 10]}, "conductivity_over_relaxation_time_by_axis_1e18_per_ohm_m_s": {"best conducting": {"300 K": [0.052, 0.52, 5.0, 16], "600 K": [0.047, 0.47, 4.2, 15], "900 K": [0.032, 0.32, 2.8, 13]}, "second": {"300 K": [0.045, 0.45, 4.2, 13], "600 K": [0.04, 0.39, 3.5, 12], "900 K": [0.027, 0.26, 2.3, 10]}, "third": {"300 K": [0.036, 0.35, 3.2, null], "600 K": [0.03, 0.3, 2.6, 8.2], "900 K": [0.02, 0.19, 1.7, 7.0]}}, "fermi_level_above_the_conduction_band_bottom_eV": {"300 K": [-0.07, 0.0, 0.12, 0.35], "600 K": [-0.19, -0.07, 0.08, 0.3], "900 K": [-0.36, -0.18, 0.01, 0.25]}, "conductivity_mass_in_electron_masses": {"300 K": [0.64, 0.64, 0.68, 2.2], "600 K": [0.72, 0.73, 0.82, 2.3], "900 K": [1.1, 1.1, 1.2, 2.8]}, "seebeck_mass_in_electron_masses": {"300 K": [0.62, 0.63, 0.62, null], "600 K": [0.63, 0.63, 0.63, 0.68], "900 K": [0.73, 0.73, 0.75, 0.99]}, "highest_power_factor_over_relaxation_time_1e10_W_per_m_K2_s": {"300 K": 3.2, "600 K": 7.3, "900 K": 11}, "doping_at_that_power_factor_per_cm3": {"300 K": 4e+19, "600 K": 8e+19, "900 K": 2e+20}, "seebeck_coefficient_at_that_power_factor_microvolt_per_K": {"300 K": -135, "600 K": -161, "900 K": -170}, "gap_of_these_bands_eV": 7.3}, "ground_state": {"method": "r²SCAN", "program": "dft", "energy_above_hull_meV_per_atom": 0, "magnetic_order": "none"}, "notes_on_the_results": {"notes": ["The bands have a gap of 7.30 eV, against a gap of 7.30 eV without spin–orbit coupling.", "Within 0.3 eV of their bottom, the conduction bands have minima at Γ (one valley).", "The sums count the calculated bands' states within 1.2 eV of the band edges, with BoltzTraP2's limit on the Fermi function's argument (fd._FD_XMAX) set to 60. For the second set, our script finds the mean squared velocity at each energy in bins of 0.005 meV, on up to eight randomly shifted k-meshes.", "BoltzTraP2 interpolated the bands from 513 k-points that symmetry leaves distinct, and misses further points near the edges by about 2 meV. The crystal's lattice planes lie up to 11.8 Å apart, so each k-point near a band edge was put on a line of 16 across the zone, at right angles to those planes. As a check, the sums were repeated with lines of half as many, and with a Fourier series that is smoother from one line to the next, each time with other random shifts. That changes the given tables of Seebeck coefficients and conductivities by 5% or less, with a coefficient's size taken as at least 86 μV/K and at most 500. Any that it changes by over 5%, or doesn't give, is null, as is an axis's coefficient wherever its conductivity is. So is any mass or power factor that rests on one, or itself changes by over 10%, or whose best doping isn't settled."]}, "run_times": {"this_property": ["r²SCAN+SOC single point with band energies, 3 runs (38 atoms, 20 k-points): from 67 s (bands at 18 k-points) to 1.8 min (bands at 75 k-points) on 16 vCPUs (Intel Xeon), summing to 4.6 min.", "r²SCAN+SOC single point with band energies, 3 runs (38 atoms, 20 k-points): from 2.4 min (bands at 142 k-points) to 4.0 min (bands at 141 k-points) on 16 vCPUs (Intel Xeon), summing to 8.9 min.", "BoltzTraP2, band interpolation and Boltzmann transport, 3 runs (38 atoms, 27 bands): from 40 s to 53 s (both of those: 513 irreducible k-points) on 4 vCPUs (AMD EPYC), summing to 2.3 min.", "BoltzTraP2, band interpolation and search for valleys (38 atoms, 27 bands, 95 irreducible k-points): 3 s on 4 vCPUs (AMD EPYC).", "Together these used 3.8 vCPU-hours."]}}